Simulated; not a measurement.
{"material": "amorphous Si₆₂Na₂₅Al₁₃ oxide", "family": "silicate glasses and oxynitrides", "design": {"base": "Si", "second": "Al", "second_percent": 13, "third": "Na", "third_percent": 25, "fourth": null, "fourth_percent": 0, "nitrogen": 0}, "nominal_atomic_percent": {"Al": 5.08, "Na": 9.77, "O": 60.94, "Si": 24.22}, "method": "One cell of this glass, which learned potentials quenched from the melt and DFT then relaxed. One cell's values scatter about the glass's. Springs kept the hot anions from pairing. So fast a quench leaves more disorder than a real glass has, and the composition may really crystallise or unmix. VASP then calculated the cells in r²SCAN+rVV10 at one k-point, without spin. A cell counts as relaxed if no force is over 0.15 eV/Å. A learned potential proposes how the ions follow a strain or a field, and directions in which it slides are pinned. That can leave one cell's modulus a fifth too high. The moduli are Voigt's averages, an upper bound. Neighbours are counted within 1.32 times the cation's usual distance to its three nearest anions, and their means are over the cations. The mean bond length averages each kind of bond's median. The formation energy is from the elements' crystals and molecules, whose runs had their own cutoff and k-meshes, with no correction. The electrons' responses are plain r²SCAN's. The spectrum is of independent electrons on a finer mesh, with the empty bands raised by HSE06's shift. Tauc's line is fitted where α is 30,000 to 200,000 per cm, and no gap is given where it ends well below the cells' lowest transitions. The index is at 633 nm, from ε∞ in a finite field, with that spectrum's dispersion.", "check_against_measurements": {"summary": "Against measurements on dense films and bulk glasses of oxides and oxynitrides, this method's mean error, and its root-mean-square error in a change, were: density 1% low and 5% (45 cases); Young's modulus 18% low and 21% (29 cases); index 1% high and 3% (34 cases); dielectric constant κ 3% low and 37% (76 cases); Tauc gap 13% low and 23% (31 cases, and 1 with no value). Over amorphous materials of all sorts, they were 1% high and 2% for 50 bond lengths, and 1% high and 13% for 53 coordination numbers. No formation energy or thermal conductivity was compared.", "properties": {"density": {"bar": "met", "least_change_taken_as_resolved": "12%"}, "Young's modulus": {"bar": "missed, with an error in a change of 21% (23% among films), against a bar of 11% and 64% for predicting no change", "least_change_taken_as_resolved": "26%"}, "refractive index": {"bar": "missed, with an error in a change of 4.1% among films, against a bar of 3.5% and 19% for predicting no change", "least_change_taken_as_resolved": "7%"}, "dielectric constant κ": {"bar": "missed, with an error in a change of 37% (45% among films), against a bar of 15% and 90% for predicting no change", "least_change_taken_as_resolved": "57%"}, "Tauc gap": {"bar": "missed, with an error in a change of 23%, against a bar of 9% and 39% for predicting no change", "least_change_taken_as_resolved": "26%"}, "mean bond length": {"bar": "missed, with an error in a change of 2.7% among films, against a bar of 2% and 22% for predicting no change", "least_change_taken_as_resolved": "4%"}, "mean coordination number": {"bar": "missed, with an error in a change of 13% (15% among films), against a bar of 10% and 69% for predicting no change", "least_change_taken_as_resolved": "17%"}}}, "atoms_in_the_cell": {"Al": 5, "Na": 11, "O": 63, "Si": 25}, "density_g_per_cm3": 2.331, "youngs_modulus_gpa": 53.826, "mean_coordination": 4.122, "mean_bond_length_angstrom": 1.852, "formation_energy_ev_per_atom": -2.884, "static_dielectric_constant": 5.265, "refractive_index": 1.483, "tauc_gap_ev": 6.306, "bulk_modulus_gpa": 35.151, "shear_modulus_gpa": 21.621, "electronic_dielectric_constant": 2.174, "hse06_gap_between_levels_at_gamma_ev": 4.78, "failures": [], "structure_from_the_learned_potential": {"cubic_cell_side_angstrom": 11.449, "positions_angstrom": {"Al": [[6.978, 10.93, 0.166], [1.619, 5.784, 2.38], [7.295, 6.446, 3.864], [10.555, 2.456, 5.557], [4.389, 5.67, 0.813]], "Na": [[7.42, 9.379, 4.782], [5.11, 8.755, 10.122], [8.02, 3.356, 2.693], [3.956, 9.771, 6.588], [9.074, 6.881, 1.701], [9.957, 10.601, 9.598], [6.498, 1.179, 4.971], [5.928, 4.408, 9.157], [1.741, 8.273, 4.443], [0.323, 2.152, 2.187], [1.349, 11.266, 4.075]], "O": [[2.324, 5.953, 3.931], [5.043, 7.246, 0.755], [6.462, 0.843, 1.095], [10.484, 6.522, 6.134], [5.63, 10.55, 4.978], [0.91, 4.282, 1.74], [4.239, 4.132, 4.712], [6.607, 4.865, 3.829], [8.23, 1.368, 3.501], [7.008, 7.275, 5.407], [10.828, 1.344, 4.196], [9.115, 10.911, 5.115], [3.385, 0.312, 8.373], [5.871, 1.26, 7.928], [8.13, 4.185, 9.705], [9.499, 3.094, 11.279], [10.692, 6.264, 8.753], [4.918, 9.024, 2.825], [9.149, 1.752, 6.383], [6.076, 6.041, 7.558], [2.395, 3.24, 11.152], [0.612, 9.705, 5.693], [7.044, 7.576, 2.554], [2.563, 5.766, 0.755], [11.206, 11.045, 0.146], [10.724, 8.647, 7.807], [6.573, 11.018, 9.874], [1.61, 0.428, 1.821], [9.96, 10.965, 2.585], [8.713, 10.743, 0.161], [1.542, 3.708, 8.52], [3.713, 5.329, 8.239], [5.69, 2.555, 3.109], [4.739, 4.425, 11.078], [3.806, 2.818, 7.493], [10.432, 2.925, 8.804], [0.55, 4.957, 10.597], [9.639, 5.871, 11.142], [7.701, 4.819, 1.036], [4.208, 2.128, 1.074], [8.462, 7.314, 7.682], [0.226, 7.525, 10.918], [1.491, 9.312, 0.989], [4.511, 2.159, 9.917], [0.553, 7.127, 2.143], [9.042, 6.119, 3.906], [7.906, 11.136, 7.527], [3.972, 6.524, 5.902], [6.357, 9.385, 0.632], [2.237, 4.597, 6.195], [10.296, 8.836, 1.195], [8.283, 5.157, 6.268], [2.234, 11.079, 10.669], [4.461, 4.852, 2.301], [4.356, 8.018, 8.115], [10.492, 11.126, 7.409], [4.552, 0.2, 2.851], [8.225, 1.533, 9.33], [10.343, 4.065, 4.972], [3.112, 10.0, 4.44], [1.282, 10.2, 8.303], [0.955, 1.241, 9.087], [0.42, 2.262, 6.67]], "Si": [[9.105, 2.832, 9.692], [1.949, 11.42, 9.119], [4.493, 6.604, 7.468], [7.416, 6.463, 6.739], [1.369, 10.925, 0.62], [1.583, 4.492, 0.271], [10.096, 7.189, 7.562], [7.109, 0.498, 8.697], [4.358, 1.613, 8.416], [4.539, 10.301, 3.827], [0.132, 9.896, 7.148], [8.645, 4.558, 11.289], [11.005, 6.184, 10.317], [9.981, 10.448, 1.067], [5.259, 4.103, 3.441], [0.342, 8.19, 0.96], [0.455, 2.527, 8.232], [5.836, 8.31, 1.716], [9.473, 0.485, 3.809], [3.205, 5.313, 5.111], [2.804, 4.115, 7.623], [9.587, 5.427, 5.268], [4.004, 2.987, 11.209], [9.172, 0.169, 6.596], [5.267, 1.358, 2.026]]}}, "structure_relaxed_by_dft": {"cubic_cell_side_angstrom": 11.432, "positions_angstrom": {"Al": [[6.975, 10.926, 0.153], [1.616, 5.775, 2.382], [7.294, 6.432, 3.849], [10.552, 2.451, 5.552], [4.386, 5.664, 0.805]], "Na": [[7.437, 9.351, 4.798], [5.065, 8.776, 10.139], [7.976, 3.33, 2.637], [3.979, 9.753, 6.592], [9.084, 6.875, 1.713], [9.958, 10.537, 9.575], [6.491, 1.195, 4.961], [5.905, 4.37, 9.125], [1.749, 8.273, 4.432], [0.319, 2.143, 2.199], [1.352, 11.27, 4.089]], "O": [[2.326, 5.971, 3.925], [5.031, 7.247, 0.761], [6.476, 0.862, 1.081], [10.477, 6.514, 6.116], [5.649, 10.53, 4.98], [0.911, 4.265, 1.756], [4.221, 4.133, 4.71], [6.598, 4.856, 3.829], [8.209, 1.369, 3.5], [7.005, 7.254, 5.394], [10.816, 1.332, 4.195], [9.105, 10.891, 5.108], [3.383, 0.302, 8.346], [5.859, 1.261, 7.895], [8.106, 4.199, 9.674], [9.442, 3.1, 11.279], [10.673, 6.234, 8.736], [4.903, 8.994, 2.839], [9.138, 1.754, 6.376], [6.068, 6.02, 7.545], [2.385, 3.222, 11.138], [0.597, 9.695, 5.67], [7.048, 7.574, 2.548], [2.557, 5.753, 0.752], [11.21, 11.025, 0.138], [10.713, 8.63, 7.8], [6.54, 10.999, 9.853], [1.632, 0.429, 1.825], [9.934, 10.957, 2.565], [8.709, 10.736, 0.13], [1.531, 3.713, 8.523], [3.704, 5.327, 8.234], [5.675, 2.553, 3.104], [4.731, 4.415, 11.058], [3.781, 2.815, 7.468], [10.413, 2.914, 8.811], [0.529, 4.933, 10.599], [9.613, 5.872, 11.133], [7.633, 4.845, 1.018], [4.203, 2.11, 1.066], [8.452, 7.297, 7.67], [0.226, 7.516, 10.886], [1.495, 9.291, 0.991], [4.501, 2.151, 9.893], [0.537, 7.104, 2.129], [9.038, 6.1, 3.888], [7.894, 11.113, 7.515], [3.97, 6.53, 5.904], [6.347, 9.397, 0.651], [2.216, 4.61, 6.19], [10.278, 8.828, 1.182], [8.282, 5.135, 6.253], [2.258, 11.045, 10.654], [4.45, 4.845, 2.294], [4.368, 8.017, 8.125], [10.478, 11.109, 7.405], [4.58, 0.183, 2.841], [8.186, 1.54, 9.318], [10.355, 4.057, 4.957], [3.115, 10.006, 4.454], [1.282, 10.18, 8.29], [0.965, 1.239, 9.089], [0.425, 2.254, 6.671]], "Si": [[9.074, 2.836, 9.682], [1.953, 11.397, 9.108], [4.491, 6.599, 7.472], [7.41, 6.44, 6.728], [1.389, 10.905, 0.623], [1.575, 4.473, 0.278], [10.087, 7.171, 7.551], [7.089, 0.496, 8.677], [4.345, 1.612, 8.387], [4.547, 10.282, 3.833], [0.132, 9.878, 7.134], [8.597, 4.573, 11.267], [10.982, 6.167, 10.303], [9.971, 10.44, 1.049], [5.246, 4.101, 3.441], [0.34, 8.172, 0.949], [0.453, 2.523, 8.236], [5.832, 8.305, 1.722], [9.457, 0.484, 3.8], [3.195, 5.324, 5.112], [2.786, 4.12, 7.615], [9.586, 5.414, 5.253], [3.996, 2.977, 11.189], [9.161, 0.169, 6.589], [5.272, 1.355, 2.017]]}}, "run_times": ["melt and quench on the learned potential PET-MAD-S 1.6 (with VASP's single points, to correct its pressure), 6 runs (97 to 104 atoms): 5,758 to 8,259 s each on 4 vCPUs (AMD EPYC).", "r²SCAN+rVV10 relaxation in VASP, 6 runs (97 to 104 atoms): 707 to 5,984 s each on 16 vCPUs (AMD EPYC, Intel Xeon).", "r²SCAN response to a field in VASP, 4 runs (98 to 104 atoms): 1,152 to 1,561 s each on 16 vCPUs (AMD EPYC).", "r²SCAN+rVV10 force constants in VASP, 4 runs (98 to 104 atoms): 1,080 to 1,692 s each on 16 vCPUs (AMD EPYC).", "r²SCAN+rVV10 elastic constants in VASP, 6 runs (97 to 104 atoms): 1,643 to 2,163 s each on 16 vCPUs (AMD EPYC, Intel Xeon).", "HSE06 levels in VASP, 4 runs (98 to 104 atoms): 97 to 210 s each on 16 vCPUs (AMD EPYC, Intel Xeon).", "r²SCAN optical spectrum in VASP, 4 runs (98 to 104 atoms): 419 to 712 s each on 16 vCPUs (AMD EPYC, Intel Xeon).", "r²SCAN response to a field in VASP (again, by damped steps, as the Born charges had missed their sum rule), 2 runs (98 to 102 atoms): 1,530 to 2,074 s each on 16 vCPUs (AMD EPYC)."]}